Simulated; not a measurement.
{"formula": "Ni2PtGe", "space_group": "Cmcm", "property": "relaxed structure and formation energy", "method": {"name": "r²SCAN", "program": "our DFT code", "known_error": "On alloys and other crystals with few anions or none in our tests, it missed measured formation enthalpies by 0.05 eV per atom and volumes by 1.5% on average. Its competing phases and elements may have used any of our builds. Put on one zero, their energies agreed within 0.13 meV per atom in nine of ten, but about one magnetic run in fifty ended in another state."}, "notes": ["A learned potential took the relaxation's first steps, and DFT finished it. No distortion of lower symmetry was looked for, except any that an order of spins or orbitals brings, so the crystal may be unstable against one.", "The values with spin–orbit coupling rest on a further run, with no atom moved. All the others leave it out. In our tests on six compounds, our DFT code and VASP differed by 0.01 eV per atom on average in the coupling's effect on the formation energy.", "The hull is built from a list of measured and predicted phases of these elements, in the same method. Most of those were relaxed by a learned potential and then loosely by DFT, which in a few left the potential's cell as it was.", "In our tests the cohesive energies of 22 transition metals missed by 0.4 eV per atom on average, and a compound carries its elements' errors in proportion.", "The states at the Fermi level are averaged over about 0.1 eV.", "The formation energy is relative to ferromagnetic fcc Ni, fcc Pt and diamond Ge."], "structure": {"cell": {"a": 3.615, "b": 8.421, "c": 6.763}, "sites": [["Ni", "8f", 0, 0.1369, 0.0571], ["Pt", "4c", 0, 0.4402, 0.25], ["Ge", "4c", 0, 0.7335, 0.25]], "relaxed_in": "r²SCAN", "before_relaxation": {"source": "a calculated one from the Alexandria database", "space_group": "Cmcm", "cell": {"a": 3.661, "b": 8.483, "c": 6.857}, "sites": [["Ni", "8f", 0, 0.1371, 0.0574], ["Pt", "4c", 0, 0.4403, 0.25], ["Ge", "4c", 0, 0.7346, 0.25]]}}, "values": {"formation_energy_eV_per_atom": -0.215, "energy_above_hull_meV_per_atom": 74, "cohesive_energy_eV_per_atom": 4.93, "band_gap_eV": 0.0, "states_at_fermi_level_per_eV_per_atom": 0.59, "unenhanced_sommerfeld_coefficient_mJ_per_K2_per_mol_of_atoms": 1.4, "density_g_per_cm3": 12.42, "volume_Å3_per_atom": 12.87, "magnetic_order": "none", "formation_energy_with_spin_orbit_eV_per_atom": -0.2, "band_gap_with_spin_orbit_eV": 0.0, "states_at_fermi_level_with_spin_orbit_per_eV_per_atom": 0.61, "dimensions_of_bonding": 3, "is_polar": false, "nearest_neighbours_Å": {"Ni–Ge": 2.35, "Pt–Ge": 2.47}, "neighbours": {"Ni": "3 Ge (1 at 2.35 and 2 at 2.37 Å), 4 Ni (1 at 2.43, 1 at 2.61 and 2 at 2.74 Å) and 5 Pt (2 at 2.78, 2 at 2.83 and 1 at 2.87 Å) [distorted cuboctahedron]", "Pt": "3 Ge (1 at 2.47 and 2 at 2.51 Å) and 10 Ni (4 at 2.78, 4 at 2.83 and 2 at 2.87 Å)", "Ge": "6 Ni (2 at 2.35 and 4 at 2.37 Å) and 3 Pt (1 at 2.47 and 2 at 2.51 Å)"}, "shortest_distances_of_other_pairs_Å": {"Pt–Pt": 3.53, "Ge–Ge": 3.62}, "lowest_mixture_of_other_formulas": [{"formula": "NiPtGe", "space_group": "P4/nmm", "share_of_atoms": 0.6, "formation_energy_eV_per_atom": -0.371, "structure_is_by_analogy": true}, {"formula": "Ni3Ge", "space_group": "Pm-3m", "share_of_atoms": 0.2, "formation_energy_eV_per_atom": -0.244, "structure_is_from": "the Materials Project"}, {"formula": "Ni3Pt", "space_group": "Pm-3m", "share_of_atoms": 0.2, "formation_energy_eV_per_atom": -0.09, "structure_is_from": "the Materials Project"}], "energy_above_that_mixture_meV_per_atom": 74}, "notes_on_the_results": {"notes": ["Another structure of this formula, one from Alexandria in space group P4/mmm, lies 57 meV per atom below the crystal. That structure has a formation energy of −0.272 eV per atom and 12.5 Å³ per atom, and is listed with 4 atoms in its primitive cell. On its own mesh of k-points, that structure's gap is zero in r²SCAN.", "No lower state came from starting with parallel or opposed spins."]}, "run_times": {"relaxation_and_ground_state": ["The learned potential PET-OMat, first guess at the structure, which DFT may not use (8 atoms): 9 s on 4 vCPUs (AMD EPYC).", "Our DFT code, r²SCAN single point, 8 runs (8 atoms): from 5 s (400 k-points, light settings) to 21 s (400 k-points, spin-polarised, light settings) on 4 vCPUs (AMD EPYC), summing to 95 s.", "Our DFT code, r²SCAN single point, 3 runs (spin-polarised, light settings): from 7 s to 15 s (both of those: 16 atoms, 200 k-points) on 16 vCPUs, summing to 32 s.", "Our DFT code, r²SCAN relaxation, 2 runs (8 atoms): 9 s (400 k-points, 6 steps) and 9 s (864 k-points, 4 steps) on 16 vCPUs (Intel Xeon).", "Our DFT code, r²SCAN single point with band energies (8 atoms, 480 k-points, bands at 355 k-points): 18 s on 16 vCPUs (Intel Xeon).", "Our DFT code, r²SCAN single point with density of states (8 atoms, 256 k-points, 2,048-point k-mesh for the density of states): 6 s on 16 vCPUs (AMD EPYC).", "Our DFT code, r²SCAN+SOC single point with density of states (8 atoms, 256 k-points, 2,048-point k-mesh for the density of states): 17 s on 16 vCPUs (AMD EPYC).", "Together these used 31 vCPU-minutes."]}}